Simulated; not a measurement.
{"material": "MoRh₃ on 6H-SiC(0001)", "family": "contacts to silicon carbide", "design": {"semiconductor": "6H-SiC", "face": "(0001)", "contact": "MoRh3"}, "name": "MoRh₃ on 6H-SiC(0001)", "semiconductor": "6H-SiC", "semiconductor_face": "(0001)", "contact": "MoRh3", "contact_structure": "relaxed from COD 1523677", "contact_space_group": "P6_3/mmc", "spin": "none, so any magnetic order is left out", "terminating_element": null, "segregated_element": null, "method": "Periodic cells of alternating semiconductor and contact, each with two interfaces and its own orientation of the contact, which takes the strain. The learned potential PET-MAD chose each cell's endings and arrangement. Our DFT code then relaxed all but the semiconductor's middle in r²SCAN (PAW, 480 eV). A barrier joins r²SCAN's Fermi level to the bulk's HSE06 band edges through the electrostatic potential in that middle, with spin–orbit coupling in the valence edge. It is the named face's, and the interface energy is the mean of that face's and the opposite one's. The interface energy is against the bulk semiconductor and the strained contact, whose strain energy is the learned potential's, at the chemical potentials given, which are in the middle of any range that is left free, and against the pure element for any added atoms. That with no reservoir has each cell at the potentials that favour it least, of those that the two crystals allow. A relaxation has settled once its forces are under 0.12 eV/Å and the next step promises under 0.03 eV, or once they are under 0.35 eV/Å and two steps have gained under 0.03 eV.", "check_against_measurements": {"summary": "This method failed its comparison with measurements on such contacts. Against 8 published barriers of cleanly laid or reacted contacts on bare 6H-SiC, it was 0.39 eV off (root mean square), and 0.18 eV too high on average. Seven more, on oxygen-covered 3C-SiC, were 0.71 eV too low. Over all 15, the difference between two contacts was 0.51 eV off, which is worse than the 0.41 eV of predicting none, and had the right sign in only 12 of 23 pairs that differ by 0.2 eV or more. Most compounds, and interface energies, are unchecked. The calculated gaps are 0.11 to 0.14 eV under the measured ones in Hara's thesis (Kyoto University). So these values are this method's, and aren't known to be a real contact's.", "properties": {}}, "notes": ["with one cell, the barrier is that of the arrangement found, and another search could give a different one", "on this polar face the barrier is rough, as the potential's slope in the semiconductor's middle is followed in a straight line to the face", "every interface is clean and at 0 K; the search lets the outer 3 to 4 Å of each crystal mix, which for a reactive metal can take up most or all of the contact, as that may be only 11 Å thick", "the search is short and can miss the lowest arrangement, and the barriers have no image lowering or band bending", "the k-mesh is shifted to leave out the zone's centre, so states at a band's very edge aren't sampled; a negative barrier means that the Fermi level lies in the band, and its size is rough", "VASP supplied the band edges' small steps from the k-mesh to the true extrema, and the spin–orbit shift", "the search could add or remove outer atoms, so the element that meets the contact needn't be the one that usually ends this face"], "electron_barrier_eV": 1.7, "hole_barrier_eV": 1.21, "hse06_band_gap_eV": 2.91, "interface_energy_J_per_m2": 0.21, "interface_energy_with_no_reservoir_J_per_m2": 1.13, "values_are": "means over the cells", "cells_without_a_result": 0, "barrier_standard_error_eV": 0.27, "barrier_standard_error_is": "from the 0.27 eV by which such a contact's cells usually scatter", "chemical_potentials_against_the_elements_eV": {"Si": -0.36, "C": -0.36, "Mo": -0.52, "Rh": -0.17}, "cells": [{"contact_face": "(0001)", "contact_strains_percent": [-2.4, -2.4], "area_angstrom2": 24.6, "formula": "C24Mo5Rh21Si29", "electron_barrier_eV": 1.7, "hole_barrier_eV": 1.21, "interface_energy_J_per_m2": 0.21, "rough_electron_barrier_at_the_opposite_face_eV": 0.82, "k_mesh": [6, 6, 1], "largest_force_eV_per_angstrom": 0.068, "relaxation_settled": true, "thickest_mixed_layer_angstrom": 0.8, "contact_atoms": 26, "contact_atoms_over_3.6_angstrom_from_the_semiconductors": 13, "structure_from_the_learned_potential": {"lattice_angstrom": [[0.0, 5.329, 0.0], [-4.615, -2.664, 0.0], [1.546, 2.662, 37.664]], "species": ["Rh", "Rh", "Rh", "Mo", "Si", "Rh", "Rh", "Rh", "Si", "Si", "Si", "C", "C", "C", "Si", "Si", "Si", "C", "C", "C", "Si", "Si", "Si", "C", "C", "C", "Si", "Si", "Si", "C", "C", "C", "Si", "Si", "Si", "C", "C", "C", "Si", "Si", "Si", "C", "C", "C", "Si", "Si", "Si", "C", "C", "C", "Si", "Si", "Si", "C", "C", "C", "Si", "Si", "Si", "Rh", "Rh", "Rh", "Si", "Rh", "Rh", "Rh", "Mo", "Rh", "Mo", "Rh", "Rh", "Rh", "Mo", "Rh", "Rh", "Rh", "Mo", "Rh", "Rh"], "cartesian_positions_angstrom": [[-2.358, 2.242, -13.82], [-2.297, -0.494, -13.82], [-4.574, -1.735, -13.818], [-4.616, 0.894, -13.734], [-1.538, 0.889, -12.096], [-1.537, 3.109, -11.3], [-3.463, -0.218, -11.299], [-4.234, 2.438, -11.3], [-0.296, 1.622, -9.733], [-1.526, -0.557, -9.732], [-2.798, 1.597, -9.732], [-1.535, -0.882, -7.868], [-3.073, 1.77, -7.868], [-0.007, 1.776, -7.868], [-4.609, 2.662, -7.239], [-3.082, -0.005, -7.238], [-1.54, 2.67, -7.238], [-3.08, -0.002, -5.347], [0.002, -0.001, -5.348], [-1.54, 2.668, -5.348], [-0.002, 1.776, -4.716], [-1.538, 4.442, -4.716], [-3.077, 1.776, -4.716], [0.0, 1.776, -2.831], [-1.538, 4.441, -2.831], [-3.077, 1.776, -2.831], [-1.538, 0.888, -2.204], [-3.077, -1.776, -2.204], [0.0, 3.553, -2.204], [-1.538, 0.888, -0.317], [-3.077, -1.776, -0.317], [0.0, 3.553, -0.317], [-3.077, 0.0, 0.314], [0.0, 0.0, 0.314], [-1.538, 2.664, 0.314], [-3.077, 0.0, 2.206], [0.0, 0.0, 2.206], [-1.538, 2.664, 2.206], [-1.538, 0.888, 2.831], [-3.077, -1.776, 2.831], [0.0, 3.553, 2.831], [-1.538, 0.89, 4.718], [-3.076, -1.775, 4.717], [0.001, 3.553, 4.717], [0.001, 1.777, 5.35], [-1.538, 4.442, 5.35], [-3.077, 1.778, 5.35], [-3.08, 1.778, 7.235], [-1.539, 4.439, 7.235], [-4.613, -0.887, 7.235], [-1.538, 2.66, 7.871], [-3.074, 0.004, 7.872], [-0.005, 5.331, 7.872], [-1.536, 2.65, 9.765], [-0.016, 0.006, 9.766], [-3.065, 0.012, 9.766], [-4.595, -0.884, 10.427], [-1.547, 4.422, 10.428], [-3.089, 1.795, 10.431], [-4.102, -0.59, 12.729], [-1.52, 3.86, 12.732], [-3.577, 2.062, 12.733], [-1.526, 0.89, 12.991], [-0.84, 2.288, 15.019], [-3.088, 0.782, 15.022], [-0.659, 4.917, 15.026], [-3.065, 3.552, 15.011], [-2.304, 2.207, 17.227], [-4.606, 0.889, 17.251], [-2.282, -0.444, 17.231], [-4.613, -1.763, 17.229], [-0.761, 2.218, 19.447], [-3.068, 3.553, 19.436], [-3.065, 0.89, 19.448], [-0.761, 4.887, 19.448], [-2.297, 2.231, 21.651], [-4.607, 0.891, 21.669], [-2.309, -0.447, 21.652], [-4.6, -1.78, 21.652]]}, "structure_relaxed_in_r2scan": {"lattice_angstrom": [[0.0, 5.329, 0.0], [-4.615, -2.664, 0.0], [1.553, 2.668, 37.661]], "species": ["Rh", "Rh", "Rh", "Mo", "Si", "Rh", "Rh", "Rh", "Si", "Si", "Si", "C", "C", "C", "Si", "Si", "Si", "C", "C", "C", "Si", "Si", "Si", "C", "C", "C", "Si", "Si", "Si", "C", "C", "C", "Si", "Si", "Si", "C", "C", "C", "Si", "Si", "Si", "C", "C", "C", "Si", "Si", "Si", "C", "C", "C", "Si", "Si", "Si", "C", "C", "C", "Si", "Si", "Si", "Rh", "Rh", "Rh", "Si", "Rh", "Rh", "Rh", "Mo", "Rh", "Mo", "Rh", "Rh", "Rh", "Mo", "Rh", "Rh", "Rh", "Mo", "Rh", "Rh"], "cartesian_positions_angstrom": [[-2.334, 2.239, -13.846], [-2.308, -0.482, -13.836], [-4.581, -1.767, -13.847], [-4.613, 0.887, -13.738], [-1.535, 0.89, -12.127], [-1.543, 3.1, -11.279], [-3.453, -0.216, -11.282], [-4.238, 2.452, -11.277], [-0.303, 1.634, -9.733], [-1.514, -0.552, -9.733], [-2.799, 1.588, -9.732], [-1.536, -0.879, -7.868], [-3.072, 1.77, -7.868], [-0.009, 1.776, -7.868], [-4.612, 2.664, -7.236], [-3.08, -0.002, -7.236], [-1.54, 2.669, -7.236], [-3.079, -0.002, -5.346], [0.003, -0.001, -5.346], [-1.539, 2.668, -5.346], [-0.001, 1.776, -4.715], [-1.538, 4.442, -4.715], [-3.076, 1.776, -4.715], [0.0, 1.776, -2.831], [-1.538, 4.441, -2.831], [-3.077, 1.776, -2.831], [-1.538, 0.888, -2.204], [-3.077, -1.776, -2.204], [0.0, 3.553, -2.204], [-1.538, 0.888, -0.317], [-3.077, -1.776, -0.317], [0.0, 3.553, -0.317], [-3.077, 0.0, 0.314], [0.0, 0.0, 0.314], [-1.538, 2.664, 0.314], [-3.077, 0.0, 2.206], [0.0, 0.0, 2.206], [-1.538, 2.664, 2.206], [-1.538, 0.888, 2.831], [-3.077, -1.776, 2.831], [0.0, 3.553, 2.831], [-1.539, 0.888, 4.717], [-3.078, -1.776, 4.715], [-0.001, 3.553, 4.716], [0.0, 1.777, 5.348], [-1.54, 4.44, 5.348], [-3.078, 1.777, 5.348], [-3.081, 1.78, 7.232], [-1.541, 4.44, 7.233], [-4.614, -0.886, 7.233], [-1.539, 2.662, 7.869], [-3.076, 0.006, 7.87], [-0.007, 5.331, 7.869], [-1.536, 2.651, 9.762], [-0.02, 0.005, 9.763], [-3.068, 0.017, 9.766], [-4.599, -0.888, 10.413], [-1.552, 4.426, 10.419], [-3.088, 1.801, 10.423], [-4.095, -0.585, 12.722], [-1.517, 3.861, 12.732], [-3.565, 2.059, 12.74], [-1.516, 0.888, 12.97], [-0.839, 2.288, 15.011], [-3.088, 0.774, 15.032], [-0.65, 4.909, 15.025], [-3.071, 3.555, 14.929], [-2.298, 2.205, 17.219], [-4.6, 0.88, 17.223], [-2.279, -0.452, 17.22], [-4.603, -1.774, 17.22], [-0.756, 2.21, 19.427], [-3.062, 3.546, 19.398], [-3.057, 0.882, 19.433], [-0.759, 4.883, 19.438], [-2.294, 2.237, 21.631], [-4.595, 0.888, 21.651], [-2.302, -0.453, 21.637], [-4.584, -1.781, 21.636]]}}], "notes_on_the_results": {"notes": ["the search could add or remove atoms at the chemical potentials given, as if from a reservoir, and the interface energy includes what that gained; had the two crystals been their only source, with pure elements left over, the same cells would give 1.13 J/m², or less if those elements reacted in turn"]}, "run_times": ["structure search with the learned potential PET-MAD, 2 runs (79 to 156 atoms): 409 to 1,125 s each on 16 vCPUs (AMD EPYC).", "r²SCAN relaxation in our DFT code (79 atoms): 128 s on 16 vCPUs (Intel Xeon).", "r²SCAN single point in our DFT code (79 atoms): 349 s on 16 vCPUs (Intel Xeon)."]}